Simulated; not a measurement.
{"material": "amorphous Hf₀.₆Sc₀.₄O₁.₈ on Si", "family": "amorphous insulators on silicon, germanium and other cubic channels", "design": {"channel": "Si", "host": "Hf", "guest": "Sc", "share": 0.4, "nitrogen": 0}, "what": "one periodic stack of amorphous Hf₀.₆Sc₀.₄O₁.₈ and Si(001), with two interfaces", "formula": "Hf24Sc16O88Si88", "method": "A stack is periodic, with two abrupt interfaces on Si(001), and has no native oxide, interlayer, hydrogen or fixed charge. The insulator has just enough extra anions to take the electrons of the faces' cut bonds. The insulator was melted and quenched between the faces by the learned potential PET-MAD, with every mass set to 25 u, under restraints that keep the channel whole, its back bonds free of anions, the anions apart and the film unpolarised. Then r²SCAN relaxed it for up to about eight steps at one k-point, with the channel's inner planes held, and lined up the two sides by the potentials at their atoms. The insulator's edges are medians over 6 cells of the glass alone, which PET-MAD quenched and r²SCAN relaxed. They are from PBE0 with 1/ε∞ of exact exchange, in one snapshot of PET-MAD's zero-point and 300 K vibrations. The channel's edges are HSE06's at r²SCAN's lattice, with the valence edge raised as spin–orbit coupling raises r²SCAN's. The code is our DFT code, but for the channel's lattice and spin–orbit shift and the glass's ε∞, which are VASP's.", "check_against_measurements": {"summary": "This method failed its check, against internal photoemission from one group on 12 channels and photoemission from seven groups on silicon. Between channels, a change in the insulator's conduction edge over the channel's valence edge was 0.68 eV off (root mean square), where 0.5 was allowed and predicting no change gives 0.70. A change of insulator was 0.69 eV off for electrons, against 0.64, and 0.87 for holes, against 0.92. Without silica, both were about twice as far off as predicting no change. Against internal photoemission, the conduction edges of insulators other than silica lay 0.5 eV too low on silicon, on average, and 0.5 eV too high on germanium. Barriers for holes were 0.7 eV too high on average, and Al₂O₃'s and HfO₂'s on silicon 0.9 to 2.3 eV too high. Nine of the alloy channels weren't compared, SiGe among them. The channel's gap, which the barrier for electrons subtracts, is unchecked, as are the density, the permittivity and the bonds.", "properties": {}}, "caveats": ["The potential feels no long-range field, and it sets where the ions near the interface end up, and so the interface's dipole. Melting eight pairs again in r²SCAN moved their mean barriers by up to 0.7 eV, and the standard errors leave that out.", "A stack has a gap if r²SCAN gives it over 0.3 eV at its one k-point. The others are averaged in, and the mean is unsound if they are the majority.", "By our own rule, a cell is partly crystallised if its cations' strongest Bragg peak is over half a perfect crystal's. Glassy ones have 0.15 to 0.4 of it, and some lie between.", "The hybrid's gaps of these glasses can miss those of real films by about 2 eV either way. Silica's is 9.9 eV against a measured 8.9 (Afanas'ev and Stesmans, 2000)."], "against_photoemission": "This very pair wasn't compared. In the check's HfO₂ on Si, the insulator's conduction edge over the channel's valence edge is 0.65 eV below the median of 3 series of measurements (whose values span 0.1 eV), and the barrier for holes is 1.12 eV above the median of 6 series of measurements (whose values span 0.6 eV). In the check's Hf₀.₇Si₀.₃O₂ on Si, the insulator's conduction edge over the channel's valence edge is 0.37 eV below the median of 2 series of measurements (whose values span 0.5 eV), and the barrier for holes is 1.20 eV above the median of 2 series of measurements (whose values span 0.6 eV). In the check's Hf₀.₉Si₀.₁O₂ on Si, the insulator's conduction edge over the channel's valence edge is 0.25 eV below one group's measured value, and the barrier for holes is 0.63 eV above one group's measured value. This design may miss by another amount.", "this_stack": {"electron_barrier_ev": 1.758, "hole_barrier_ev": 3.197, "r2scan_gap_at_one_k_point_ev": 1.107}, "mean_of_all_stacks": {"electron_barrier_ev": 1.491, "hole_barrier_ev": 3.466, "percent_with_a_gap": 100.0}, "partly_crystallised": false, "strongest_bragg_peak_of_the_cations": 0.343, "mean_atom_of_the_channel_faces": {"bonds_to_insulator_anions": 2.0, "bonds_to_insulator_cations": 0.0, "bonds_along_the_face": 0.0, "share_with_under_four_bonds": 0.0}, "largest_force_left_ev_angstrom": 0.08, "quench_ps": 13.8, "structure_from_learned_potential": {"lattice_angstrom": [[10.88, 0.0, 0.0], [0.0, 10.88, 0.0], [0.0, 0.0, 29.396]], "sites_fractional": [["Si", 0.01, 0.0225, 0.4675], ["Si", 0.2232, 0.2243, 0.4654], ["Si", 0.9674, 0.4601, 0.4633], ["Si", 0.2733, 0.7672, 0.4639], ["Si", 0.4851, 0.9655, 0.4643], ["Si", 0.7718, 0.2483, 0.4634], ["Si", 0.5144, 0.5199, 0.4699], ["Si", 0.7262, 0.7241, 0.467], ["Si", 0.1191, 0.3649, 0.4172], ["Si", 0.3731, 0.1173, 0.4211], ["Si", 0.1202, 0.8739, 0.4216], ["Si", 0.3759, 0.6206, 0.4183], ["Si", 0.6206, 0.3688, 0.4233], ["Si", 0.878, 0.1193, 0.4142], ["Si", 0.6238, 0.8632, 0.4161], ["Si", 0.8672, 0.6146, 0.4199], ["Si", 0.9982, 0.2473, 0.3684], ["Si", 0.2468, 0.9968, 0.3723], ["Si", 0.9963, 0.7463, 0.3739], ["Si", 0.2467, 0.4964, 0.3723], ["Si", 0.4965, 0.247, 0.3739], ["Si", 0.7469, 0.9948, 0.3707], ["Si", 0.4973, 0.7442, 0.3695], ["Si", 0.743, 0.4938, 0.3721], ["Si", 0.125, 0.125, 0.3238], ["Si", 0.375, 0.375, 0.3238], ["Si", 0.125, 0.625, 0.3238], ["Si", 0.375, 0.875, 0.3238], ["Si", 0.625, 0.125, 0.3238], ["Si", 0.875, 0.375, 0.3238], ["Si", 0.625, 0.625, 0.3238], ["Si", 0.875, 0.875, 0.3238], ["Si", 0.0, 0.0, 0.2776], ["Si", 0.25, 0.25, 0.2776], ["Si", 0.0, 0.5, 0.2776], ["Si", 0.25, 0.75, 0.2776], ["Si", 0.5, 0.0, 0.2776], ["Si", 0.75, 0.25, 0.2776], ["Si", 0.5, 0.5, 0.2776], ["Si", 0.75, 0.75, 0.2776], ["Si", 0.125, 0.375, 0.2313], ["Si", 0.375, 0.125, 0.2313], ["Si", 0.125, 0.875, 0.2313], ["Si", 0.375, 0.625, 0.2313], ["Si", 0.625, 0.375, 0.2313], ["Si", 0.875, 0.125, 0.2313], ["Si", 0.625, 0.875, 0.2313], ["Si", 0.875, 0.625, 0.2313], ["Si", 0.0, 0.25, 0.1851], ["Si", 0.25, 0.0, 0.1851], ["Si", 0.0, 0.75, 0.1851], ["Si", 0.25, 0.5, 0.1851], ["Si", 0.5, 0.25, 0.1851], ["Si", 0.75, 0.0, 0.1851], ["Si", 0.5, 0.75, 0.1851], ["Si", 0.75, 0.5, 0.1851], ["Si", 0.125, 0.125, 0.1388], ["Si", 0.375, 0.375, 0.1388], ["Si", 0.125, 0.625, 0.1388], ["Si", 0.375, 0.875, 0.1388], ["Si", 0.625, 0.125, 0.1388], ["Si", 0.875, 0.375, 0.1388], ["Si", 0.625, 0.625, 0.1388], ["Si", 0.875, 0.875, 0.1388], ["Si", 0.0012, 0.0008, 0.0919], ["Si", 0.2486, 0.2525, 0.0901], ["Si", 0.0005, 0.5013, 0.0905], ["Si", 0.2532, 0.7493, 0.0931], ["Si", 0.5014, 0.0006, 0.0919], ["Si", 0.7502, 0.2503, 0.0958], ["Si", 0.5007, 0.5009, 0.0917], ["Si", 0.7539, 0.7479, 0.0904], ["Si", 0.1296, 0.383, 0.042], ["Si", 0.375, 0.1258, 0.0446], ["Si", 0.1299, 0.8749, 0.047], ["Si", 0.3849, 0.6343, 0.0453], ["Si", 0.6283, 0.3691, 0.0489], ["Si", 0.8788, 0.138, 0.0493], ["Si", 0.6375, 0.8827, 0.0457], ["Si", 0.8768, 0.624, 0.041], ["Si", 0.9802, 0.2745, 0.9992], ["Si", 0.2725, 0.9785, 0.9992], ["Si", 0.0301, 0.7342, 0.9986], ["Si", 0.2432, 0.5317, 0.9984], ["Si", 0.5269, 0.2264, 0.0017], ["Si", 0.7448, 0.0323, 0.0012], ["Si", 0.4952, 0.7824, 0.9997], ["Si", 0.7649, 0.4691, 0.9998], ["O", 0.6366, 0.8303, 0.5789], ["O", 0.0248, 0.9369, 0.652], ["O", 0.4705, 0.0171, 0.6432], ["O", 0.6164, 0.6283, 0.4855], ["Hf", 0.113, 0.618, 0.551], ["O", 0.3187, 0.7776, 0.9025], ["O", 0.1082, 0.6195, 0.8656], ["O", 0.1806, 0.7025, 0.6564], ["Hf", 0.9893, 0.2427, 0.8445], ["O", 0.7494, 0.1662, 0.5096], ["O", 0.0307, 0.1867, 0.9601], ["O", 0.2157, 0.2508, 0.6047], ["O", 0.862, 0.2106, 0.6672], ["O", 0.0219, 0.5161, 0.51], ["Hf", 0.5251, 0.3978, 0.7185], ["Sc", 0.492, 0.5156, 0.8204], ["Sc", 0.8235, 0.2351, 0.5682], ["Sc", 0.7985, 0.4523, 0.6307], ["Hf", 0.8181, 0.7229, 0.5906], ["Hf", 0.8059, 0.4381, 0.8972], ["Sc", 0.5402, 0.5953, 0.5729], ["O", 0.5077, 0.2262, 0.6922], ["Hf", 0.9949, 0.7603, 0.8817], ["O", 0.9377, 0.9868, 0.5147], ["Sc", 0.0361, 0.9391, 0.5779], ["O", 0.9408, 0.3666, 0.596], ["O", 0.8534, 0.6028, 0.8683], ["O", 0.1398, 0.4206, 0.7966], ["O", 0.447, 0.7071, 0.6225], ["O", 0.5873, 0.9548, 0.8872], ["O", 0.5894, 0.7239, 0.7329], ["O", 0.2542, 0.0713, 0.6794], ["O", 0.7232, 0.7312, 0.6526], ["Hf", 0.3265, 0.576, 0.6437], ["O", 0.8827, 0.3693, 0.7965], ["Sc", 0.5825, 0.1867, 0.6243], ["O", 0.4461, 0.2071, 0.5827], ["O", 0.0954, 0.9101, 0.8778], ["O", 0.5812, 0.7162, 0.8253], ["Hf", 0.7667, 0.0155, 0.8841], ["O", 0.4853, 0.2933, 0.9559], ["O", 0.5179, 0.2284, 0.8193], ["Hf", 0.7293, 0.9655, 0.5397], ["O", 0.8761, 0.3764, 0.9763], ["O", 0.6152, 0.4345, 0.7756], ["Hf", 0.2479, 0.5096, 0.7517], ["O", 0.7399, 0.2146, 0.7499], ["O", 0.3687, 0.41, 0.8637], ["O", 0.0083, 0.1728, 0.7792], ["O", 0.9729, 0.752, 0.8129], ["O", 0.0853, 0.6169, 0.7521], ["O", 0.7893, 0.2618, 0.8736], ["O", 0.1301, 0.9158, 0.7397], ["Sc", 0.3476, 0.3598, 0.5649], ["Sc", 0.0228, 0.0193, 0.9343], ["O", 0.6704, 0.4818, 0.686], ["Hf", 0.4516, 0.7912, 0.7695], ["O", 0.569, 0.9931, 0.5086], ["O", 0.9133, 0.7257, 0.7039], ["O", 0.0052, 0.7561, 0.5661], ["Hf", 0.9906, 0.5364, 0.8116], ["Hf", 0.4996, 0.7812, 0.886], ["O", 0.314, 0.5008, 0.9507], ["O", 0.9178, 0.4484, 0.6967], ["O", 0.3578, 0.6351, 0.7879], ["O", 0.8509, 0.9082, 0.5954], ["Hf", 0.3211, 0.2589, 0.8265], ["O", 0.7856, 0.862, 0.7748], ["O", 0.213, 0.0058, 0.9493], ["O", 0.4512, 0.4677, 0.6105], ["Hf", 0.9663, 0.8369, 0.7518], ["O", 0.3765, 0.8685, 0.4799], ["Hf", 0.7262, 0.023, 0.7499], ["O", 0.8212, 0.8467, 0.8745], ["Hf", 0.6891, 0.2877, 0.814], ["Hf", 0.7376, 0.6387, 0.714], ["O", 0.695, 0.3214, 0.6027], ["Hf", 0.4243, 0.0554, 0.71], ["Sc", 0.4967, 0.4369, 0.9182], ["O", 0.9036, 0.0099, 0.7239], ["O", 0.3811, 0.3851, 0.7718], ["Sc", 0.7663, 0.7235, 0.8213], ["O", 0.2165, 0.9444, 0.5976], ["O", 0.6919, 0.4928, 0.9512], ["O", 0.7202, 0.0871, 0.5945], ["O", 0.9812, 0.4097, 0.8749], ["O", 0.8185, 0.0073, 0.9532], ["O", 0.7165, 0.5679, 0.5811], ["O", 0.364, 0.1037, 0.8641], ["Hf", 0.037, 0.5932, 0.682], ["O", 0.9912, 0.8056, 0.9517], ["O", 0.4618, 0.4872, 0.5207], ["Sc", 0.3162, 0.0934, 0.6089], ["O", 0.6885, 0.9879, 0.683], ["O", 0.9732, 0.1218, 0.5968], ["O", 0.5378, 0.9875, 0.7621], ["O", 0.3719, 0.8699, 0.7142], ["O", 0.2773, 0.2966, 0.5079], ["O", 0.8692, 0.3547, 0.4833], ["Sc", 0.2695, 0.9521, 0.882], ["Sc", 0.2754, 0.5937, 0.8923], ["O", 0.3861, 0.8837, 0.9908], ["O", 0.6365, 0.4343, 0.8639], ["O", 0.6308, 0.1236, 0.9873], ["O", 0.2253, 0.7022, 0.5104], ["O", 0.9402, 0.0846, 0.878], ["O", 0.0782, 0.24, 0.6997], ["O", 0.7099, 0.0806, 0.8214], ["O", 0.1334, 0.6301, 0.9828], ["O", 0.2235, 0.5144, 0.5887], ["O", 0.1857, 0.4771, 0.6861], ["Hf", 0.9092, 0.2849, 0.7306], ["O", 0.7808, 0.7871, 0.5134], ["Sc", 0.5716, 0.8413, 0.6412], ["Sc", 0.512, 0.0427, 0.8316], ["Hf", 0.1412, 0.0999, 0.7387], ["O", 0.3058, 0.134, 0.765], ["O", 0.404, 0.8817, 0.8301], ["O", 0.1198, 0.1208, 0.4826], ["Sc", 0.1957, 0.8855, 0.6657], ["Hf", 0.0506, 0.2602, 0.6309], ["O", 0.4071, 0.5316, 0.7039], ["Hf", 0.8583, 0.0267, 0.6521], ["O", 0.4634, 0.599, 0.8844], ["O", 0.5535, 0.7472, 0.9511], ["O", 0.1619, 0.2144, 0.8547], ["O", 0.8212, 0.6, 0.7751], ["O", 0.9296, 0.5992, 0.625]]}, "structure_after_r2scan": {"lattice_angstrom": [[10.88, 0.0, 0.0], [0.0, 10.88, 0.0], [0.0, 0.0, 29.396]], "sites_fractional": [["Si", 0.0058, 0.0285, 0.4648], ["Si", 0.2217, 0.2248, 0.4622], ["Si", 0.9691, 0.4679, 0.4635], ["Si", 0.2697, 0.7689, 0.465], ["Si", 0.4819, 0.9676, 0.4614], ["Si", 0.7718, 0.2566, 0.4613], ["Si", 0.5125, 0.5248, 0.4659], ["Si", 0.7224, 0.7298, 0.4636], ["Si", 0.1179, 0.3698, 0.417], ["Si", 0.3712, 0.1184, 0.4193], ["Si", 0.1173, 0.8748, 0.4222], ["Si", 0.3707, 0.6244, 0.4175], ["Si", 0.6195, 0.3724, 0.422], ["Si", 0.8751, 0.125, 0.4125], ["Si", 0.6213, 0.8673, 0.4139], ["Si", 0.8668, 0.6179, 0.4195], ["Si", 0.9995, 0.2501, 0.3678], ["Si", 0.2453, 0.9954, 0.3718], ["Si", 0.9967, 0.7472, 0.3733], ["Si", 0.2463, 0.4972, 0.3714], ["Si", 0.4965, 0.2473, 0.3728], ["Si", 0.7471, 0.9965, 0.3696], ["Si", 0.4958, 0.744, 0.3687], ["Si", 0.7441, 0.495, 0.3715], ["Si", 0.125, 0.125, 0.3238], ["Si", 0.375, 0.375, 0.3238], ["Si", 0.125, 0.625, 0.3238], ["Si", 0.375, 0.875, 0.3238], ["Si", 0.625, 0.125, 0.3238], ["Si", 0.875, 0.375, 0.3238], ["Si", 0.625, 0.625, 0.3238], ["Si", 0.875, 0.875, 0.3238], ["Si", 0.0, 0.0, 0.2776], ["Si", 0.25, 0.25, 0.2776], ["Si", 0.0, 0.5, 0.2776], ["Si", 0.25, 0.75, 0.2776], ["Si", 0.5, 0.0, 0.2776], ["Si", 0.75, 0.25, 0.2776], ["Si", 0.5, 0.5, 0.2776], ["Si", 0.75, 0.75, 0.2776], ["Si", 0.125, 0.375, 0.2313], ["Si", 0.375, 0.125, 0.2313], ["Si", 0.125, 0.875, 0.2313], ["Si", 0.375, 0.625, 0.2313], ["Si", 0.625, 0.375, 0.2313], ["Si", 0.875, 0.125, 0.2313], ["Si", 0.625, 0.875, 0.2313], ["Si", 0.875, 0.625, 0.2313], ["Si", 0.0, 0.25, 0.1851], ["Si", 0.25, 0.0, 0.1851], ["Si", 0.0, 0.75, 0.1851], ["Si", 0.25, 0.5, 0.1851], ["Si", 0.5, 0.25, 0.1851], ["Si", 0.75, 0.0, 0.1851], ["Si", 0.5, 0.75, 0.1851], ["Si", 0.75, 0.5, 0.1851], ["Si", 0.125, 0.125, 0.1388], ["Si", 0.375, 0.375, 0.1388], ["Si", 0.125, 0.625, 0.1388], ["Si", 0.375, 0.875, 0.1388], ["Si", 0.625, 0.125, 0.1388], ["Si", 0.875, 0.375, 0.1388], ["Si", 0.625, 0.625, 0.1388], ["Si", 0.875, 0.875, 0.1388], ["Si", 0.0007, 0.0006, 0.0919], ["Si", 0.2496, 0.2524, 0.0901], ["Si", 0.0003, 0.5017, 0.0909], ["Si", 0.2525, 0.7502, 0.0929], ["Si", 0.5013, 0.001, 0.091], ["Si", 0.7497, 0.2503, 0.0953], ["Si", 0.5008, 0.501, 0.0918], ["Si", 0.7542, 0.749, 0.0898], ["Si", 0.1276, 0.3825, 0.0425], ["Si", 0.3759, 0.1284, 0.0433], ["Si", 0.1295, 0.8767, 0.0459], ["Si", 0.3856, 0.6356, 0.0453], ["Si", 0.6272, 0.3705, 0.0481], ["Si", 0.8782, 0.1359, 0.0487], ["Si", 0.637, 0.8826, 0.0439], ["Si", 0.8796, 0.6249, 0.0403], ["Si", 0.9789, 0.2744, 0.9996], ["Si", 0.272, 0.9812, 0.9985], ["Si", 0.0328, 0.7354, 0.997], ["Si", 0.2431, 0.5306, 0.0007], ["Si", 0.528, 0.2296, 0.9995], ["Si", 0.7433, 0.0344, 0.9998], ["Si", 0.4927, 0.7834, 0.9981], ["Si", 0.7667, 0.4701, 0.0004], ["O", 0.6344, 0.8389, 0.5754], ["O", 0.0243, 0.9357, 0.6479], ["O", 0.4696, 0.0233, 0.6416], ["O", 0.612, 0.6352, 0.4821], ["Hf", 0.1062, 0.6286, 0.5543], ["O", 0.315, 0.8012, 0.9053], ["O", 0.0951, 0.6254, 0.8726], ["O", 0.1704, 0.7066, 0.6334], ["Hf", 0.976, 0.246, 0.8407], ["O", 0.7446, 0.1755, 0.5074], ["O", 0.0295, 0.1931, 0.9583], ["O", 0.2139, 0.2551, 0.6006], ["O", 0.8545, 0.2178, 0.6653], ["O", 0.023, 0.5272, 0.5097], ["Hf", 0.5102, 0.4051, 0.716], ["Sc", 0.4717, 0.5224, 0.8187], ["Sc", 0.8206, 0.243, 0.5663], ["Sc", 0.7862, 0.4681, 0.6244], ["Hf", 0.8153, 0.7332, 0.5815], ["Hf", 0.7837, 0.4447, 0.8953], ["Sc", 0.537, 0.6066, 0.5668], ["O", 0.4964, 0.2334, 0.6899], ["Hf", 0.9839, 0.7721, 0.8795], ["O", 0.9289, 0.9989, 0.5118], ["Sc", 0.0334, 0.9476, 0.574], ["O", 0.9334, 0.3745, 0.5936], ["O", 0.8346, 0.6129, 0.8677], ["O", 0.1046, 0.4679, 0.7827], ["O", 0.4428, 0.7155, 0.617], ["O", 0.5826, 0.9584, 0.8845], ["O", 0.5925, 0.7293, 0.7315], ["O", 0.2468, 0.0756, 0.6748], ["O", 0.7162, 0.7163, 0.6461], ["Hf", 0.3238, 0.581, 0.6357], ["O", 0.8635, 0.3745, 0.7944], ["Sc", 0.5806, 0.194, 0.6231], ["O", 0.4464, 0.2134, 0.5811], ["O", 0.0888, 0.9186, 0.8762], ["O", 0.574, 0.7157, 0.825], ["Hf", 0.7591, 0.0282, 0.8821], ["O", 0.4863, 0.2945, 0.9531], ["O", 0.511, 0.2234, 0.8076], ["Hf", 0.7267, 0.9788, 0.5364], ["O", 0.8743, 0.3745, 0.9782], ["O", 0.5984, 0.4409, 0.7736], ["Hf", 0.2367, 0.5379, 0.7438], ["O", 0.7367, 0.218, 0.7464], ["O", 0.3784, 0.3942, 0.8596], ["O", 0.9979, 0.1882, 0.7743], ["O", 0.9794, 0.7413, 0.8097], ["O", 0.1149, 0.6845, 0.7293], ["O", 0.77, 0.263, 0.8714], ["O", 0.1274, 0.9285, 0.7369], ["Sc", 0.3478, 0.365, 0.5602], ["Sc", 0.0167, 0.0262, 0.9345], ["O", 0.6588, 0.48, 0.6837], ["Hf", 0.4499, 0.7991, 0.7653], ["O", 0.5676, 0.0009, 0.5047], ["O", 0.9015, 0.7304, 0.698], ["O", 0.9963, 0.7741, 0.5555], ["Hf", 0.9649, 0.5387, 0.8159], ["Hf", 0.4918, 0.7845, 0.884], ["O", 0.3111, 0.4966, 0.9522], ["O", 0.9051, 0.4706, 0.6908], ["O", 0.3551, 0.6466, 0.7815], ["O", 0.8473, 0.9152, 0.5932], ["Hf", 0.3193, 0.2593, 0.8195], ["O", 0.7953, 0.8655, 0.7718], ["O", 0.2094, 0.0123, 0.9488], ["O", 0.4528, 0.4769, 0.6052], ["Hf", 0.9773, 0.8268, 0.7476], ["O", 0.3754, 0.8706, 0.4788], ["Hf", 0.7314, 0.0236, 0.7465], ["O", 0.8185, 0.862, 0.8681], ["Hf", 0.6794, 0.2927, 0.8093], ["Hf", 0.7346, 0.6369, 0.7099], ["O", 0.6905, 0.3303, 0.5995], ["Hf", 0.4157, 0.0614, 0.7074], ["Sc", 0.4715, 0.4388, 0.9154], ["O", 0.9073, 0.0152, 0.7197], ["O", 0.3582, 0.3995, 0.7678], ["Sc", 0.7561, 0.7326, 0.8174], ["O", 0.2141, 0.9524, 0.5936], ["O", 0.6946, 0.4997, 0.9522], ["O", 0.7183, 0.0957, 0.5921], ["O", 0.9611, 0.4142, 0.8713], ["O", 0.8167, 0.0085, 0.9512], ["O", 0.7137, 0.5756, 0.5724], ["O", 0.3568, 0.1088, 0.8585], ["Hf", 0.0318, 0.6103, 0.6714], ["O", 0.9893, 0.8046, 0.9498], ["O", 0.4592, 0.4917, 0.5164], ["Sc", 0.3149, 0.0992, 0.606], ["O", 0.6929, 0.9837, 0.6798], ["O", 0.972, 0.1302, 0.5953], ["O", 0.5363, 0.9898, 0.7578], ["O", 0.3674, 0.8728, 0.7097], ["O", 0.2808, 0.2944, 0.5043], ["O", 0.8708, 0.3604, 0.4819], ["Sc", 0.2627, 0.9643, 0.8814], ["Sc", 0.25, 0.6296, 0.9067], ["O", 0.385, 0.8861, 0.9888], ["O", 0.6223, 0.4444, 0.8621], ["O", 0.6316, 0.1268, 0.9842], ["O", 0.224, 0.7064, 0.5122], ["O", 0.9365, 0.094, 0.8771], ["O", 0.0702, 0.2548, 0.6952], ["O", 0.7061, 0.0819, 0.8179], ["O", 0.1439, 0.6374, 0.9784], ["O", 0.224, 0.507, 0.5827], ["O", 0.1746, 0.4912, 0.6788], ["Hf", 0.8999, 0.3017, 0.7256], ["O", 0.7754, 0.7962, 0.5098], ["Sc", 0.5726, 0.8436, 0.6377], ["Sc", 0.5084, 0.0433, 0.8274], ["Hf", 0.1281, 0.1086, 0.7331], ["O", 0.2944, 0.139, 0.7597], ["O", 0.4004, 0.8839, 0.8274], ["O", 0.1173, 0.1236, 0.4803], ["Sc", 0.1941, 0.8853, 0.6604], ["Hf", 0.0508, 0.2723, 0.6268], ["O", 0.3969, 0.5403, 0.6977], ["Hf", 0.8594, 0.0325, 0.6497], ["O", 0.4251, 0.6065, 0.8814], ["O", 0.5448, 0.744, 0.9485], ["O", 0.1519, 0.2407, 0.845], ["O", 0.8171, 0.6053, 0.7729], ["O", 0.9367, 0.6085, 0.6116]]}, "definitions": "The barrier for holes is the channel's valence edge less the insulator's, and that for electrons is the insulator's conduction edge less the channel's. By our own rule, the glass's valence edge passes over one filled level for every 20 anions, which in oxides usually puts it 0.2 to 0.7 eV under the highest, and with nitrogen can put it further. Its conduction edge passes over up to as many empty levels that are spread over fewer than ten atoms.", "run_times": ["r²SCAN and HSE06 on the channel's crystal in our DFT code (8 atoms): 26 s on 16 vCPUs (Intel Xeon).", "melt, quench and vibrations of the glass with PET-MAD, 6 runs (98 atoms): 1,134 to 1,281 s each on 4 vCPUs (Intel Xeon).", "r²SCAN relaxation of the glass in our DFT code, 6 runs (98 atoms): 154 to 332 s each on 16 vCPUs (AMD EPYC, Intel Xeon).", "levels of the glass in our DFT code, once with HSE06 and twice with dielectric-dependent PBE0, 6 runs (98 atoms): 350 to 711 s each on 16 vCPUs (AMD EPYC, Intel Xeon).", "melt and quench of the insulator on the channel with PET-MAD, 10 runs (216 atoms): 614 to 1,482 s each on 16 vCPUs (AMD EPYC, Intel Xeon).", "r²SCAN relaxation of the stack in our DFT code, 10 runs (216 atoms): 153 to 453 s each on 16 vCPUs (AMD EPYC, Intel Xeon)."]}